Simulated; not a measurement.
{"formula": "CsLaTe2", "space_group": "R-3m", "property": "Bader charges", "method": {"name": "r²SCAN+rVV10, with Bader's analysis of the density", "program": "our DFT code", "known_error": "In our tests on over 100 crystals, our DFT code's and VASP's mean charges of an element differed by 0.01 e in the median, and by about 0.3 e at most, in perchlorates, where our DFT code's match a calculation with all the electrons."}, "notes": ["A Bader charge is not an oxidation state: in a salt it's usually smaller, and in an alloy it also counts how the atoms share the space.", "Our own script averages the atoms' charges, and gives any maximum of the density on a bond between two like atoms of a non-metal or metalloid to those atoms.", "The values leave out spin–orbit coupling.", "The remaining notes are on the crystal's structure and ground state.", "The gap in r²SCAN+rVV10 is typically 20 to 30% too narrow, by our tests.", "With spin–orbit coupling a gap in r²SCAN+rVV10 is usually too narrow, so it needn't be nearer the real one than the gap without."], "structure": {"cell": {"a": 4.729, "c": 26.561}, "sites": [["Cs", "3a", 0, 0, 0], ["La", "3b", 0, 0, 0.5], ["Te", "6c", 0, 0, 0.2329]], "relaxed_in": "r²SCAN+rVV10", "starting_structure": "a calculated one, made by putting other elements into a structure from the Materials Project or the Crystallography Open Database and relaxing it with the learned potential PET-OMat"}, "values": {"mean_charges_e": {"Cs": 0.76, "La": 1.77, "Te": -1.26}, "mean_basin_volumes_Å3": {"Cs": 41.2, "La": 24.1, "Te": 52.9}}, "ground_state": {"method": "r²SCAN+rVV10", "program": "our DFT code", "energy_above_hull_meV_per_atom": 0, "magnetic_order": "none"}, "run_times": {"this_property": ["Our DFT code, r²SCAN+rVV10 single point with Bader charges (4 atoms, 256 k-points): 12 s on 4 vCPUs (AMD EPYC)."]}}